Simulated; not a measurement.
{"formula": "PbZrO3", "space_group": "P2_1/c", "property": "band gap under pressure", "method": {"name": "r²SCAN, from cells of slightly less and more volume with the shape and atoms relaxed, at 0 K", "program": "dft", "known_error": "In our tests of r²SCAN on nine mostly stiff crystals without moments, the gap's dE/d ln V was on average 1.0 eV from the measured one and its dE/dP 7 meV per GPa, though a soft crystal's error per GPa can be many times that."}, "notes": ["The slopes leave out spin–orbit coupling, which can change them.", "The remaining notes are on the crystal's structure and ground state.", "The gap in r²SCAN is typically 20 to 30% too narrow, by our tests.", "With spin–orbit coupling a gap in r²SCAN is usually too narrow, so it needn't be nearer the real one than the gap without."], "caution": "Some of these results are doubtful; see the notes after them.", "values": {"gap_slope_with_pressure_meV_per_GPa": null, "gap_slope_with_log_volume_eV": null, "least_direct_gap_slope_with_log_volume_eV": -0.78, "hydrostatic_bulk_modulus_GPa": 90.3}, "measured": ["Measured on PbZrO3 (Pbam): bulk modulus 102 GPa.", "Measured on PbZrO3 (orthorhombic perovskite, Pbam): bulk modulus 154 GPa.", "Measured on PbZrO3 (orthorhombic (I), Pbam): bulk modulus 154 GPa (Birch-Murnaghan fit with K' fixed at 4, high-pressure X-ray diffraction)."], "structure": {"cell": {"a": 7.13, "b": 5.564, "c": 7.651, "beta": 98.37}, "sites": [["Pb", "4e", 0.1076, 0.2418, 0.1421], ["Zr", "4e", 0.4212, 0.743, 0.0788], ["O", "4e", 0.1504, 0.6442, 0.5758], ["O", "4e", 0.3155, 0.0755, 0.4554], ["O", "4e", 0.4572, 0.5822, 0.3315]], "relaxed_in": "r²SCAN", "starting_structure": "a calculated one from the Alexandria database"}, "ground_state": {"method": "r²SCAN", "program": "dft", "energy_above_hull_meV_per_atom": 60, "band_gap_eV": 3.4, "band_gap_with_spin_orbit_eV": 3.19, "magnetic_order": "none"}, "notes_on_the_results": {"notes": ["With 2% less and more volume (steps of 0.02 in ln V), and the shape and atoms relaxed, the pressure changes by +1.91 and −1.70 GPa, which is a bulk modulus of 90.3 GPa. Each 1% of volume changes a by 0.58%, b by 0.22% and c by 0.22%, and the angles too.", "The r²SCAN gap changes by +28 meV when squeezed and by −46 meV when stretched. Those make no single slope, as the bottom of the conduction bands moves to another k-point when squeezed. The squeezed side alone gives a dE/d ln V of −1.42 eV and the stretched side −2.30, and neither counts as a result.", "The least direct gap changes by +13 meV when squeezed and by −18 meV when stretched, so its dE/d ln V is −0.78 eV and its dE/dP is 8.7 meV per GPa.", "A slope of under 1 eV in the volume is within the method's error, so even its sign is unsure.", "The remaining notes are on the crystal's structure and ground state.", "Another structure of this formula, a measured one (COD 2003071) in space group Pbam, lies 26 meV per atom below the crystal."]}, "run_times": {"this_property": ["r²SCAN relaxation in a fixed cell, 7 runs (20 atoms, 128 k-points): from 22 s (4 steps) to 39 s (6 steps) on 16 vCPUs (AMD EPYC), summing to 3.4 min.", "r²SCAN single point with band energies, 3 runs (20 atoms, 36 k-points): from 10 s (bands at 53 k-points) to 11 s (bands at 61 k-points) on 16 vCPUs (AMD EPYC), summing to 32 s.", "Together these used 62 vCPU-minutes."]}}